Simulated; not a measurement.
{"material": "amorphous SiO₂/largely crystalline HfO₂ with an oxide layer of 75% Ta and 25% Li", "family": "dipole layers between amorphous silica and largely crystalline hafnia", "design": {"dopant": "Li", "codopant": "Ta", "share": 75}, "added_cations_1e14_per_cm2": {"Li": 1.81, "Ta": 5.44}, "method": "Learned potentials made this structure. NEP89 quenched the two films, and PET-MAD relaxed them, and then, with every mass set to 25 u, melted the middle of the stack at 5000 K, held it at 3200 K for 4.5 ps, cooled it to 1400 K in 9 ps and then to 100 K, and relaxed it. r²SCAN at 500 eV (PAW, Γ point, dipole correction) then relaxed it for up to 12 steps, towards 0.12 eV/Å. Atoms tagged 0 stayed where the potentials put them, and those tagged 2 moved as one body. The undoped stacks' and crystalline oxides' values were calculated beforehand in the DFT code, with the same PAW files. A threshold shift is the vacuum step of a blank, which is the same stack with a layer of HfO₂, less this stack's.", "check_against_measurements": "This method missed its check: for six elements, differences between mean shifts were 0.32 V off, where 0.25 was allowed and predicting no change gives 0.44. That supports a large change's direction, and not its size. The other quantities are unchecked. No measured shift was compared for Li.", "limits": "There is no silicon channel, gate metal or fixed charge, and the layer was put at the interface by hand. The potentials have no explicit long-range electrostatics. PET-MAD's energies favour large dipoles more than r²SCAN's do, so it probably exaggerates differences between layers. The slab's free faces can set its gap. The melt's height is fixed by an assumed volume for each oxide, which the added thickness mostly repeats.", "note": "This is one small glass. Its step scatters from glass to glass by 0.6 to 1.2 V, depending on the layer, so only the mean of many is a prediction. A state's shares are as the DFT code divides it among the atoms, and another division would give other shares.", "zero_of_the_shifts": "The blank only adds HfO₂ to HfO₂, which should shift nothing, yet its vacuum step lies 0.26 ± 0.05 V from that of the stack with no layer, for an unknown cause. So the zero of these shifts is unsure by about that much, and those from the blank were mostly more negative than the measured ones.", "threshold_shift_of_all_cells_V": {"mean": -0.517, "standard_error": 0.08, "cells": 126, "mean_from_the_stack_with_no_layer": -0.257}, "r2SCAN": {"vacuum_step_hafnia_less_silica_eV": 0.463, "slab_gap_eV": 3.686, "highest_filled_state_shares": {"O": 0.95, "Si": 0.0, "Hf": 0.05, "Ta": 0.0, "Li": 0.0}, "lowest_empty_state_shares": {"O": 0.67, "Si": 0.26, "Hf": 0.0, "Ta": 0.04, "Li": 0.02}, "threshold_shift_V": -1.565, "largest_force_left_eV_per_angstrom": 0.266, "dopants": {"Li": {"effective_coordination_number": 1.92, "oxygen_bond_angstrom": 1.888, "share_of_its_oxygens_on_Si": 1.0, "share_of_its_oxygens_on_Hf": 0.0}, "Ta": {"effective_coordination_number": 5.14, "oxygen_bond_angstrom": 1.931, "share_of_its_oxygens_on_Si": 0.28, "share_of_its_oxygens_on_Hf": 0.52}}, "Si_O_Si_bridges": 44, "oxygens_on_one_Si": 8, "O_O_bonds": 0}, "structure_from_the_learned_potentials": {"cell_angstrom": [10.5, 10.5, 29.0], "elements": "O Si O Si O O Si Si O Si O Si O O O O Si O O O O Si Si O O O Si O O O O O Si O O O O Si O O O O Si O O Si Si Si O O O Si O O Si O O O O O O Si Si O O O O O Si Si Si Si O O O O O Hf O Hf O Hf O O O O Hf O O O Hf O O O Hf Hf O O O O O Hf O O O Hf O O O O O Hf Hf Hf Hf Hf Hf O O Hf O O O O Hf Hf O Hf O O Hf O Hf O O O O Hf Hf Hf O O O O O O Ta O O O O Ta O O O Ta O Li O Li Ta Ta O O O Ta O O", "tags": "110001111000001110101000011001101010100010010100000011001001111111111100121211121111221212211211111221221222122112122122212212122222111122121211111111111111111111111111", "positions_angstrom": [[1.542, 0.008, 12.746], [8.663, 2.142, 13.631], [5.775, 4.204, 5.441], [0.482, 7.724, 6.084], [7.397, 4.171, 7.451], [3.024, 3.504, 9.771], [5.76, 0.914, 9.736], [2.632, 7.888, 11.645], [4.918, 1.644, 10.896], [7.151, 4.893, 6.004], [1.87, 5.605, 8.32], [2.647, 4.184, 8.33], [4.549, 8.046, 6.342], [10.038, 4.964, 7.316], [6.722, 2.222, 9.42], [7.419, 5.208, 9.848], [6.469, 6.499, 9.673], [0.224, 9.252, 5.54], [7.588, 7.704, 9.646], [6.677, 8.81, 7.455], [5.624, 4.645, 16.229], [1.114, 0.074, 5.993], [10.056, 5.0, 5.685], [2.691, 8.866, 8.245], [0.391, 0.531, 7.361], [9.537, 5.306, 16.692], [3.896, 2.913, 11.05], [0.072, 7.45, 7.66], [1.223, 1.496, 5.211], [10.073, 5.902, 9.766], [0.543, 2.096, 11.471], [8.544, 4.627, 5.18], [3.263, 9.818, 9.508], [0.797, 4.043, 5.204], [2.88, 2.226, 12.077], [3.434, 2.932, 5.496], [6.853, 10.199, 9.771], [5.918, 7.465, 6.973], [4.088, 4.281, 7.595], [10.306, 6.548, 5.202], [1.13, 7.954, 11.123], [8.363, 1.619, 7.546], [0.286, 5.98, 8.34], [9.206, 3.506, 10.364], [2.669, 10.062, 6.046], [8.906, 5.304, 13.584], [9.507, 0.617, 8.168], [7.537, 9.067, 8.801], [5.611, 6.534, 8.266], [2.092, 7.518, 6.032], [8.942, 9.605, 8.273], [4.738, 3.371, 6.398], [8.544, 1.598, 12.088], [9.68, 0.986, 9.71], [7.131, 2.637, 7.936], [1.788, 3.089, 7.458], [8.964, 5.726, 11.976], [5.706, 2.26, 7.169], [6.842, 6.506, 6.036], [4.942, 5.995, 13.507], [4.528, 0.157, 8.917], [9.56, 2.036, 10.92], [4.566, 5.745, 11.973], [5.564, 6.568, 10.982], [4.689, 4.163, 11.67], [3.646, 8.778, 10.691], [2.816, 9.685, 16.312], [2.15, 0.339, 10.172], [1.801, 1.111, 11.629], [8.874, 5.058, 10.501], [1.808, 2.898, 5.82], [3.081, 8.616, 6.68], [1.618, 7.439, 15.67], [2.008, 8.938, 23.816], [10.451, 0.598, 18.055], [5.509, 8.936, 23.812], [5.519, 5.345, 20.138], [0.294, 6.86, 19.687], [8.68, 10.427, 16.362], [3.759, 2.538, 23.378], [9.039, 2.462, 16.567], [3.67, 1.433, 19.717], [7.05, 0.266, 18.155], [10.412, 5.712, 14.04], [3.762, 4.008, 21.987], [7.261, 4.007, 21.996], [5.485, 4.19, 18.302], [2.017, 6.495, 23.76], [7.299, 8.248, 18.211], [0.258, 4.011, 21.999], [7.258, 2.534, 23.382], [9.053, 7.935, 19.96], [5.503, 0.067, 20.184], [9.008, 6.494, 23.767], [3.789, 6.709, 19.729], [0.318, 1.705, 19.705], [5.406, 2.667, 19.786], [5.554, 7.863, 20.047], [1.992, 5.365, 20.148], [2.012, 3.687, 23.808], [7.263, 1.282, 21.796], [5.531, 9.207, 18.579], [3.767, 6.536, 21.802], [0.251, 1.285, 21.801], [1.204, 6.144, 17.876], [5.511, 5.125, 22.284], [0.256, 9.256, 22.002], [7.262, 6.534, 21.805], [7.045, 2.783, 17.847], [3.757, 9.256, 21.995], [9.007, 3.685, 23.816], [8.84, 4.023, 18.16], [2.131, 4.173, 18.277], [3.76, 7.787, 23.388], [2.042, 8.215, 17.517], [0.258, 7.79, 23.395], [9.009, 5.126, 22.292], [1.956, 0.303, 20.171], [5.51, 1.242, 23.748], [7.259, 7.786, 23.392], [3.758, 1.281, 21.796], [8.923, 0.126, 20.142], [7.261, 9.254, 21.998], [5.51, 6.492, 23.761], [8.967, 9.477, 18.481], [0.257, 2.538, 23.386], [0.264, 3.414, 18.405], [5.51, 10.37, 22.279], [0.261, 6.537, 21.81], [9.007, 8.938, 23.82], [2.007, 10.374, 22.285], [5.506, 3.684, 23.808], [7.352, 6.753, 19.686], [3.823, 5.332, 18.23], [5.47, 1.22, 16.139], [2.15, 2.747, 19.787], [2.007, 1.246, 23.752], [9.007, 10.374, 22.286], [7.131, 1.568, 19.742], [2.012, 5.127, 22.286], [3.712, 2.71, 17.711], [9.005, 1.243, 23.759], [1.707, 1.672, 16.355], [3.989, 7.979, 18.073], [1.808, 4.385, 16.14], [7.201, 5.331, 18.254], [7.382, 1.364, 16.421], [7.78, 6.121, 14.373], [2.061, 7.892, 19.668], [4.022, 0.187, 18.132], [3.402, 0.635, 14.518], [5.99, 6.066, 15.104], [8.546, 3.754, 13.563], [0.509, 9.94, 15.172], [10.069, 1.756, 14.304], [3.603, 1.076, 16.45], [0.102, 8.412, 18.051], [0.29, 6.584, 12.071], [5.67, 7.587, 15.908], [0.409, 8.726, 9.635], [10.454, 1.052, 16.08], [2.216, 9.679, 14.37], [7.432, 1.594, 14.506], [3.089, 6.304, 11.615], [8.842, 2.634, 19.758], [0.664, 5.764, 15.901], [2.857, 8.298, 13.219], [9.162, 5.392, 19.917]]}, "structure_after_r2SCAN": {"cell_angstrom": [10.5, 10.5, 29.0], "elements": "O Si O Si O O Si Si O Si O Si O O O O Si O O O O Si Si O O O Si O O O O O Si O O O O Si O O O O Si O O Si Si Si O O O Si O O Si O O O O O O Si Si O O O O O Si Si Si Si O O O O O Hf O Hf O Hf O O O O Hf O O O Hf O O O Hf Hf O O O O O Hf O O O Hf O O O O O Hf Hf Hf Hf Hf Hf O O Hf O O O O Hf Hf O Hf O O Hf O Hf O O O O Hf Hf Hf O O O O O O Ta O O O O Ta O O O Ta O Li O Li Ta Ta O O O Ta O O", "tags": "110001111000001110101000011001101010100010010100000011001001111111111100121211121111221212211211111221221222122112122122212212122222111122121211111111111111111111111111", "positions_angstrom": [[1.515, -0.009, 12.57], [8.652, 2.029, 13.628], [5.775, 4.204, 5.441], [0.482, 7.724, 6.084], [7.397, 4.171, 7.451], [3.043, 3.522, 9.768], [5.756, 0.902, 9.745], [2.556, 7.805, 11.576], [4.92, 1.651, 10.891], [7.151, 4.893, 6.004], [1.87, 5.605, 8.32], [2.647, 4.184, 8.33], [4.549, 8.046, 6.342], [10.038, 4.964, 7.316], [6.716, 2.209, 9.41], [7.403, 5.196, 9.83], [6.476, 6.497, 9.674], [0.224, 9.252, 5.54], [7.608, 7.696, 9.625], [6.677, 8.81, 7.455], [5.553, 4.687, 16.152], [1.114, 0.074, 5.993], [10.056, 5.0, 5.685], [2.691, 8.866, 8.245], [0.391, 0.531, 7.361], [9.43, 4.842, 16.57], [3.92, 2.94, 11.057], [0.072, 7.45, 7.66], [1.223, 1.496, 5.211], [10.014, 5.933, 9.735], [0.565, 2.178, 11.413], [8.544, 4.627, 5.18], [3.227, 9.839, 9.495], [0.797, 4.043, 5.204], [2.889, 2.265, 12.074], [3.434, 2.932, 5.496], [6.86, 10.19, 9.781], [5.918, 7.465, 6.973], [4.088, 4.281, 7.595], [10.306, 6.548, 5.202], [1.032, 7.821, 11.126], [8.363, 1.619, 7.546], [0.286, 5.98, 8.34], [9.2, 3.508, 10.299], [2.669, 10.062, 6.046], [8.819, 5.206, 13.606], [9.507, 0.617, 8.168], [7.537, 9.067, 8.801], [5.611, 6.534, 8.266], [2.092, 7.518, 6.032], [8.942, 9.605, 8.273], [4.738, 3.371, 6.398], [8.564, 1.576, 12.045], [9.688, 0.993, 9.699], [7.131, 2.637, 7.936], [1.788, 3.089, 7.458], [8.889, 5.661, 11.993], [5.706, 2.26, 7.169], [6.842, 6.506, 6.036], [4.913, 6.08, 13.5], [4.548, 0.121, 8.924], [9.573, 2.057, 10.899], [4.576, 5.77, 11.967], [5.586, 6.604, 10.985], [4.738, 4.186, 11.659], [3.534, 8.787, 10.684], [2.781, 9.344, 16.084], [2.186, 0.457, 10.084], [1.811, 1.175, 11.558], [8.856, 5.051, 10.5], [1.808, 2.898, 5.82], [3.081, 8.616, 6.68], [1.622, 6.972, 15.666], [1.958, 8.473, 23.713], [10.383, 0.139, 17.945], [5.458, 8.471, 23.709], [5.458, 4.89, 20.046], [0.266, 6.417, 19.607], [8.642, 10.05, 16.133], [3.709, 2.074, 23.275], [9.001, 2.038, 16.548], [3.636, 0.893, 19.648], [7.064, -0.195, 18.025], [10.326, 5.612, 14.032], [3.711, 3.543, 21.884], [7.211, 3.542, 21.893], [5.423, 3.796, 18.244], [1.967, 6.03, 23.658], [7.33, 7.764, 18.102], [0.208, 3.546, 21.897], [7.208, 2.069, 23.28], [9.031, 7.505, 19.893], [5.464, -0.405, 20.047], [8.958, 6.029, 23.665], [3.698, 6.287, 19.625], [0.261, 1.251, 19.606], [5.323, 2.208, 19.648], [5.499, 7.402, 19.803], [1.934, 4.915, 20.053], [1.962, 3.222, 23.705], [7.212, 0.817, 21.694], [5.504, 8.674, 18.26], [3.717, 6.071, 21.699], [0.201, 0.82, 21.699], [1.09, 5.639, 17.822], [5.461, 4.66, 22.181], [0.206, 8.792, 21.899], [7.211, 6.07, 21.702], [6.924, 2.368, 17.683], [3.707, 8.791, 21.892], [8.956, 3.22, 23.713], [8.775, 3.588, 18.087], [2.064, 3.714, 18.154], [3.71, 7.322, 23.286], [1.986, 7.912, 17.358], [0.208, 7.325, 23.293], [8.958, 4.661, 22.189], [1.9, -0.171, 20.058], [5.46, 0.777, 23.645], [7.209, 7.322, 23.289], [3.707, 0.816, 21.693], [8.901, -0.324, 20.051], [7.211, 8.789, 21.895], [5.46, 6.027, 23.659], [8.943, 9.008, 18.416], [0.207, 2.073, 23.283], [0.2, 2.967, 18.366], [5.46, 9.905, 22.176], [0.211, 6.072, 21.707], [8.956, 8.472, 23.717], [1.957, 9.908, 22.182], [5.456, 3.219, 23.706], [7.323, 6.32, 19.604], [3.74, 4.882, 18.164], [5.469, 0.667, 15.996], [2.162, 2.248, 19.583], [1.957, 0.781, 23.65], [8.957, 9.909, 22.183], [7.038, 1.086, 19.636], [1.962, 4.662, 22.183], [3.747, 2.365, 17.447], [8.955, 0.778, 23.656], [1.647, 1.214, 16.334], [3.871, 7.502, 17.912], [1.706, 3.92, 16.02], [7.153, 4.887, 18.193], [7.333, 0.946, 16.309], [7.676, 6.042, 14.361], [2.001, 7.472, 19.556], [3.982, -0.258, 17.99], [3.378, 0.546, 14.4], [5.92, 6.137, 15.143], [8.513, 3.645, 13.598], [0.432, 9.637, 14.945], [10.051, 1.562, 14.267], [3.611, 0.742, 16.355], [0.039, 7.934, 17.907], [0.2, 6.696, 12.424], [5.688, 7.678, 16.046], [0.032, 8.461, 9.792], [10.378, 0.689, 16.009], [2.16, 9.634, 14.2], [7.402, 1.428, 14.431], [3.107, 6.261, 11.505], [8.742, 2.16, 19.628], [0.604, 5.346, 15.899], [2.754, 8.17, 13.155], [9.112, 4.947, 19.824]]}, "run_times": ["melt and quench of 2 cells with the learned potential PET-MAD, 64 runs (168 atoms): 2,199 to 11,601 s each on 4 vCPUs (AMD EPYC, Intel Xeon).", "r²SCAN relaxation, 127 runs (168 atoms): 124 to 690 s each on 16 vCPUs (AMD EPYC, Intel Xeon).", "HSE06 single point, 4 runs (168 atoms): 436 to 1,161 s each on 16 vCPUs (AMD EPYC, Intel Xeon)."]}